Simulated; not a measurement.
{"formula": "AgO", "space_group": "P2_1/c", "property": "Seebeck coefficient against doping and temperature", "of": {"carriers": "holes"}, "method": {"name": "Boltzmann equation at a constant relaxation time, on r²SCAN's bands with spin–orbit coupling", "program": "The DFT code and BoltzTraP2 26.3.1", "known_error": "In our tests on 18 doped crystals with gaps under 1 eV in r²SCAN, it missed 76 measured coefficients by 24 μV/K in the median, and nine in ten by under 100."}, "notes": ["BoltzTraP2 interpolated the bands from 633 k-points that symmetry leaves distinct, and misses further points near the edges by about 1 meV.", "The undoped values hang on the gap, and the coefficient above all on the assumption that electrons and holes have the same relaxation time.", "Each mass is that of one parabolic band with as many holes and the same conductivity or Seebeck coefficient. Those are of the holes alone, and count the undoped crystal's own among them.", "The values without an axis are for grains of all orientations side by side. In so low a symmetry the axes are the conductivity's principal ones, which are found anew at each doping and temperature.", "While one sign of carrier conducts, the coefficient depends on how the relaxation time changes with energy, and not on its length. The second set of values has scattering in proportion to the density of states, which in doped crystals missed measurements by more, nearly always falling short, and sometimes had the wrong sign.", "Doping only moves the Fermi level in the static crystal's bands, which is crude at 10²¹ per cm³. Phonon drag and polarons are left out, and whether the crystal can be so doped or so heated isn't calculated."], "caution": "Some of these results are doubtful; see the notes after them.", "structure": {"cell": {"a": 5.797, "b": 3.53, "c": 5.535, "beta": 107.13}, "sites": [["Ag", "2a", 0, 0, 0], ["Ag", "2d", 0.5, 0, 0.5], ["O", "4e", 0.2068, 0.1684, 0.7803]], "relaxed_in": "r²SCAN", "starting_structure": "a measured one from the Crystallography Open Database"}, "values": {"net_doping_per_cm3": [1e+18, 1e+19, 1e+20, 1e+21], "seebeck_coefficient_microvolt_per_K": {"300 K": [-126, 201, 267, 103], "600 K": [-91, -74, 94, 165], "900 K": [-64, -60, -15, 168]}, "seebeck_coefficient_with_scattering_by_density_of_states_microvolt_per_K": {"300 K": [-226, 31, 210, 75], "600 K": [-144, -134, -17, 119], "900 K": [-114, -112, -87, 93]}, "seebeck_coefficient_by_axis_microvolt_per_K": {"best conducting": {"300 K": [-358, 352, 258, 102], "600 K": [-226, -218, -64, 167], "900 K": [-164, -161, -131, 178]}, "second": {"300 K": [94, 234, 268, 93], "600 K": [57, 75, 178, 150], "900 K": [46, 51, 94, 173]}, "third": {"300 K": [170, -15, 285, 122], "600 K": [119, 135, 228, 184], "900 K": [94, 98, 135, 151]}}, "conductivity_over_relaxation_time_1e18_per_ohm_m_s": {"300 K": [0.27, 0.3, 1.9, 20], "600 K": [3.8, 3.7, 3.8, 19], "900 K": [11, 11, 11, 20]}, "conductivity_over_relaxation_time_by_axis_1e18_per_ohm_m_s": {"best conducting": {"300 K": [0.42, 0.32, 2.5, 23], "600 K": [6.4, 6.1, 4.6, 23], "900 K": [19, 19, 17, 23]}, "second": {"300 K": [0.19, 0.3, 2.3, 23], "600 K": [2.6, 2.7, 3.4, 21], "900 K": [7.9, 7.9, 8.2, 19]}, "third": {"300 K": [0.19, 0.27, 1.1, 13], "600 K": [2.3, 2.4, 3.3, 15], "900 K": [6.5, 6.5, 7.0, 18]}}, "undoped_seebeck_coefficient_microvolt_per_K": {"300 K": -166, "600 K": -93, "900 K": -65}, "undoped_seebeck_coefficient_with_scattering_by_density_of_states_microvolt_per_K": {"300 K": -246, "600 K": -145, "900 K": -114}, "undoped_seebeck_coefficient_by_axis_microvolt_per_K": {"best conducting": {"300 K": -371, "600 K": -227, "900 K": -164}, "second": {"300 K": 49, "600 K": 55, "900 K": 46}, "third": {"300 K": 129, "600 K": 117, "900 K": 93}}, "undoped_conductivity_over_relaxation_time_1e18_per_ohm_m_s": {"300 K": 0.28, "600 K": 3.8, "900 K": 11}, "undoped_conductivity_over_relaxation_time_by_axis_1e18_per_ohm_m_s": {"best conducting": {"300 K": 0.46, "600 K": 6.5, "900 K": 19}, "second": {"300 K": 0.19, "600 K": 2.6, "900 K": 7.9}, "third": {"300 K": 0.18, "600 K": 2.3, "900 K": 6.5}}, "undoped_carriers_of_each_sign_per_cm3": {"300 K": 4.2e+18, "600 K": 6.5e+19, "900 K": 2.1e+20}, "fermi_level_below_the_valence_band_top_eV": {"300 K": [-0.09, -0.07, 0.0, 0.1], "600 K": [-0.1, -0.09, -0.06, 0.08], "900 K": [-0.11, -0.11, -0.09, 0.04]}, "conductivity_mass_in_electron_masses": {"300 K": [1.5, 1.5, 1.5, 1.4], "600 K": [1.5, 1.5, 1.5, 1.5], "900 K": [1.5, 1.5, 1.5, 1.5]}, "seebeck_mass_in_electron_masses": {"300 K": [3.7, 3.7, 3.7, 3.7], "600 K": [3.7, 3.7, 3.7, 3.7], "900 K": [3.6, 3.6, 3.5, 3.5]}, "highest_power_factor_over_relaxation_time_1e10_W_per_m_K2_s": {"300 K": 21, "600 K": 53, "900 K": 57}, "doping_at_that_power_factor_per_cm3": {"300 K": 6e+20, "600 K": 1e+21, "900 K": 1e+21}, "seebeck_coefficient_at_that_power_factor_microvolt_per_K": {"300 K": 132, "600 K": 165, "900 K": 168}, "gap_of_these_bands_eV": 0.16}, "ground_state": {"method": "r²SCAN", "program": "dft", "energy_above_hull_meV_per_atom": 0, "magnetic_order": "none"}, "notes_on_the_results": {"notes": ["The undoped crystal's own electrons and holes change the coefficient by 10 μV/K or more up to 10¹⁹ per cm³ at 300 K, up to 10²⁰ at 600 K and up to 10²¹ at 900 K, and the second set's often at heavier doping and lower temperature too. Those values, of which some even have their sign reversed, hang on the gap, and on giving electrons and holes the same relaxation time. r²SCAN usually makes a gap too narrow. HSE06 gives these bands a gap of 0.84 eV.", "The bands have a gap of 0.16 eV, against a gap of 0.16 eV without spin–orbit coupling.", "Within 0.3 eV of their top, the valence bands have maxima at Γ (one valley), at the zone-boundary point k = (0.5, 0.5, −0.5) (one valley) and at the zone-boundary point k = (0.5, 0.5, −0.5) (one valley, 0.03 eV lower). Here k is in the reciprocal axes of the conventional cell. Valleys with a barrier of under 15 meV between them count as one.", "The highest power factor is sought among the dopings of 10¹⁷ to 10²¹ per cm³ that give the coefficient the carriers' own sign, and leave the Fermi level within 0.5 eV of the gap. At 600 and 900 K it is still rising at one of those limits.", "The remaining notes are on the crystal's structure and ground state.", "In r²SCAN, a gap as narrow as this crystal's is often half the real one, or less."]}, "run_times": {"this_property": ["r²SCAN+SOC single point with band energies, 3 runs (8 atoms, 160 k-points): from 13 s (bands at 100 k-points) to 22 s (bands at 301 k-points) on 16 vCPUs (AMD EPYC), summing to 56 s.", "BoltzTraP2, band interpolation and Boltzmann transport (8 atoms, 5 bands, 633 irreducible k-points): 7 s on 4 vCPUs (AMD EPYC).", "BoltzTraP2, band interpolation and search for valleys (8 atoms, 5 bands, 633 irreducible k-points): 6 s on 4 vCPUs (AMD EPYC).", "Together these used 16 vCPU-minutes."]}}